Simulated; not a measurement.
{"formula": "Na2H2Te", "space_group": "C2/c", "property": "refractive index and optical absorption", "method": {"name": "r²SCAN by independent particles, moved to HSE06's gap, without excitons, local fields, phonons or spin–orbit coupling", "program": "dft", "known_error": "In our tests on 54 crystals with direct gaps over 1.2 eV, it missed the refractive index measured below the gap by 3% on average, while Abbe numbers were about a quarter too high, and absorption near the edge was often only half the measured."}, "notes": ["If p, d or f levels of Te form a band edge, spin–orbit coupling mixes them, which can brighten a weak or forbidden transition, though not one that parity forbids.", "The onsets share the error of HSE06's gap. In our tests on 150 semiconductors to which it gave 1 to 4 eV, HSE06 missed the measured gap by 0.3 eV on average, and was up to about 1 eV too narrow in ionic ones.", "The remaining notes are on the crystal's structure and ground state.", "The gap in r²SCAN is typically 20 to 30% too narrow, by our tests.", "With spin–orbit coupling a gap in r²SCAN is usually too narrow, so it needn't be nearer the real one than the gap without."], "caution": "Some of these results are doubtful; see the notes after them.", "values": {"refractive_index_at_long_wavelengths": 2.03, "electronic_permittivity": 4.12, "refractive_index_at_589_nm": 2.15, "refractive_index_at_589_nm_by_polarisation": {"at 34° from a": 2.1, "along b": 2.17, "at 55° from c": 2.17}, "birefringence_at_long_wavelengths": 0.061, "birefringence_at_589_nm": 0.077, "abbe_number": 12, "onset_of_direct_absorption_at_1_per_μm_eV": 3.86, "onset_above_band_gap_eV": 0.17, "onset_of_direct_absorption_at_10_per_μm_eV": 3.97, "direct_absorption_at_589_nm_per_μm": 0, "efficiency_of_an_ideal_solar_cell_0.5_μm_thick_by_direct_absorption_percent": 0.2}, "structure": {"cell": {"a": 9.122, "b": 5.184, "c": 9.042, "beta": 110.47}, "sites": [["Na", "8f", 0.1262, 0.2382, 0.1262], ["H", "8f", 0.2212, 0.3004, 0.4779], ["Te", "4e", 0, 0.735, 0.25]], "relaxed_in": "r²SCAN", "starting_structure": "a calculated one from the Alexandria database"}, "ground_state": {"method": "r²SCAN", "program": "dft", "energy_above_hull_meV_per_atom": 23, "magnetic_order": "none"}, "notes_on_the_results": {"notes": ["Every transition is moved up by 0.24 eV, which makes the least direct gap 3.75 eV, as in HSE06. The band gap in HSE06 is 3.69 eV, and without phonons nothing is absorbed between the two.", "The transition across r²SCAN's least direct gap, at Γ, is forbidden or nearly so: its Kane energy 2|p|²/m is under 0.01 eV. The first transition at that point whose mean Kane energy is 1 eV or more lies 0.20 eV higher.", "The polarisations' onsets lie close together: their spread, from where one reaches 1 per μm to where all do, is 0.04 eV.", "Up to 11 eV, the mean ε₂, smoothed by 0.1 eV, has peaks of 7.9 at 4.6 eV and 9.8 at 5.6 eV.", "Spin–orbit coupling, which is left out, narrows the least direct gap by 0.23 eV, and may move the onsets by as much."]}, "run_times": {"this_property": ["HSE06 single point with band energies (10 atoms, 24 k-points, bands at 5 k-points): 11 s on 16 vCPUs (Intel Xeon).", "r²SCAN single point with independent-particle optics (10 atoms, 81 k-points, 75 bands, k·p interpolation between the k-points): 56 s on 4 vCPUs (Intel Xeon).", "r²SCAN single point with independent-particle optics (10 atoms, 81 k-points, 1 k-point for the optics, 21 empty bands): 14 s on 4 vCPUs (Intel Xeon).", "Together these used 7.6 vCPU-minutes."]}}